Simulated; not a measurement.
{"formula": "Fe2Ti3V(PO4)6", "space_group": "P1", "property": "magnetic ground state among collinear orders", "method": {"name": "r²SCAN+U (U = 2.5 eV on Fe, 1.4 eV on Ti and 1 eV on V)", "program": "dft", "known_error": "On oxides and halides with a U in our tests, it told rightly whether a magnet has a net moment or is an antiferromagnet in 158 of 184, missed measured ordered moments by 0.3 μB on average, and gave an order to 10 of 11 that really have none. Its competing phases and elements may have used one too. Put on one zero, their energies agreed within 0.13 meV per atom in nine of ten, but about one magnetic run in fifty ended in another state."}, "notes": ["The moments are spins alone, and a site's is that within a sphere whose radius is about 0.4 of its atom's shortest bond.", "A label such as Fe1 counts that element's sites, in the structure's order.", "In our tests on oxides, the gap in r²SCAN with a U missed measured ones by 0.5 eV on average, and was about as often too wide as too narrow.", "With a U, an order of the d orbitals can distort a crystal far more than it really does."], "caution": "Some of these results are doubtful; see the notes after them.", "structure": {"cell": {"a": 8.43, "b": 8.528, "c": 8.538, "alpha": 60.52, "beta": 60.88, "gamma": 60.9}, "sites": [["Fe", "1a", 0, 0, 0], ["Fe", "1a", 0.4985, 0.4993, 0.4973], ["Ti", "1a", 0.1442, 0.1462, 0.1465], ["Ti", "1a", 0.3581, 0.3591, 0.3567], ["Ti", "1a", 0.855, 0.8543, 0.8535], ["V", "1a", 0.6404, 0.6393, 0.6402], ["P", "1a", 0.0402, 0.4567, 0.7516], ["P", "1a", 0.2509, 0.9562, 0.5461], ["P", "1a", 0.4523, 0.7536, 0.037], ["P", "1a", 0.5479, 0.2503, 0.9571], ["P", "1a", 0.7513, 0.0385, 0.4547], ["P", "1a", 0.9531, 0.5451, 0.2501], ["O", "1a", 0.0078, 0.3838, 0.1806], ["O", "1a", 0.0595, 0.2628, 0.9148], ["O", "1a", 0.088, 0.9339, 0.7407], ["O", "1a", 0.108, 0.5116, 0.3146], ["O", "1a", 0.1809, 0.0089, 0.3843], ["O", "1a", 0.2363, 0.4496, 0.593], ["O", "1a", 0.2549, 0.9155, 0.0603], ["O", "1a", 0.3128, 0.112, 0.5121], ["O", "1a", 0.3859, 0.1795, 0.0088], ["O", "1a", 0.4092, 0.762, 0.5538], ["O", "1a", 0.4464, 0.594, 0.2306], ["O", "1a", 0.4869, 0.6955, 0.8805], ["O", "1a", 0.5138, 0.3115, 0.112], ["O", "1a", 0.554, 0.4096, 0.7632], ["O", "1a", 0.5927, 0.2323, 0.4464], ["O", "1a", 0.6128, 0.8257, 0.9875], ["O", "1a", 0.6926, 0.8806, 0.4883], ["O", "1a", 0.7447, 0.0881, 0.9361], ["O", "1a", 0.7569, 0.5508, 0.4071], ["O", "1a", 0.8224, 0.9881, 0.6149], ["O", "1a", 0.8843, 0.4921, 0.6873], ["O", "1a", 0.9136, 0.0628, 0.2596], ["O", "1a", 0.9348, 0.7389, 0.0863], ["O", "1a", 0.9892, 0.6165, 0.8212]], "relaxed_in": "r²SCAN+U (U = 2.5 eV on Fe, 1.4 eV on Ti and 1 eV on V)", "starting_structure": "a calculated one from the Materials Project"}, "values": {"magnetic_order": "ferrimagnetic", "kind_of_order_is_decided_in_this_method": false, "net_moment_μB_per_formula_unit": 5.0, "magnetisation_T": 0.13, "site_moments_μB": {"Fe1": 3.55, "Fe2": 3.5, "Ti1": -0.04, "Ti2": -0.66, "V": -1.51}, "list_of_orders": [{"order": "spins opposed in all of the Fe2–V pairs at 2.92 Å, none of the Fe1–Ti2 pairs at 4.98 Å, half of the Fe1–V pairs at 4.99 Å and half of the Fe1–Ti2 pairs at 5.00 Å", "energy_meV_per_magnetic_atom": -2.2}, {"order": "spins opposed in all of the Fe2–V pairs at 2.92 Å, none of the Fe1–Ti2 pairs at 4.98 Å, all of the Fe1–V pairs at 4.99 Å and none of the Fe1–Ti2 pairs at 5.00 Å", "energy_meV_per_magnetic_atom": -2.2}, {"order": "spins opposed in all of the Fe2–V pairs at 2.92 Å, all of the Fe1–Ti2 pairs at 4.98 Å, half of the Fe1–V pairs at 4.99 Å and half of the Fe1–Ti2 pairs at 5.00 Å", "energy_meV_per_magnetic_atom": -2.1}, {"order": "the ground state's order (spins opposed in all of the Fe2–V pairs at 2.92 Å, all of the Fe1–Ti2 pairs at 4.98 Å, all of the Fe1–V pairs at 4.99 Å and all of the Fe1–Ti2 pairs at 5.00 Å)", "energy_meV_per_magnetic_atom": -1.8}, {"order": "parallel spins", "energy_meV_per_magnetic_atom": 0}]}, "ground_state": {"method": "r²SCAN+U", "program": "dft", "energy_above_hull_meV_per_atom": 6}, "notes_on_the_results": {"notes": ["By their coarse meshes of k-points, the list's energies can be several meV off.", "The crystal's relaxation began in space group R3 with 36 atoms in the primitive cell, and didn't keep that symmetry.", "The magnetic order is undecided, since the lowest states are too close to rank with confidence. One of them has opposed spins and no net moment, and the values are for another. Spins are opposed in all of the Fe2–Ti2 pairs at 2.91 Å and in all of the Fe2–V pairs at 2.93 Å.", "No state is clearly lower than this one, of those found from 65 collinear starts. The list's distances and energies, per magnetic atom, are from rougher runs with fewer k-points, on the structure relaxed from parallel spins. With the two compared states relaxed and with the full k-points, this state lies 2.9 meV per magnetic atom below parallel spins. The list leaves out further states, from −2.1 up. The atoms that count as magnetic here are all of the Fe, 1/3 of the Ti and all of the V.", "The electrons with a U may settle in several states, and this is the lowest that a search found in this cell. The orbitals with a U have less symmetry than the starting structure, and the atoms were free to follow. A run that starts from free atoms' orbitals, with high parallel spins, ends instead in a metal. That lies 8 meV per atom above the lowest state that a search of the orbitals finds, with both on a starting guess that a learned potential had relaxed and DFT hadn't."]}}